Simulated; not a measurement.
{"title": "Sb dissolved in TaSi₂", "series": ["Guests in TaSi₂, between the sites", "Guests in TaSi₂, on the Si site", "Guests in TaSi₂, on the Ta site", "Sb in silicides, between the sites", "Sb in silicides, on a metal's site", "Sb in silicides, on a non-metal's site"], "method": "Plane-wave PAW DFT in our DFT code, in a neutral periodic cell of the ideal crystal, of fixed size, at 0 K, with no zero-point energy or spin–orbit coupling. The learned potential PET-OMat-S 1.0 proposed starting structures, and gives none of the values. r²SCAN relaxed them with quicker settings: a 2×2×2 k-mesh, a smearing of 0.2 eV, coarser grids, larger cores for a host's late metals, and plane waves that fade out around 390 eV. r²SCAN's energies are single points at those structures, on a 5×5×5 mesh (interpolated from a coarser one) with that cutoff at 390 eV and a search for lower electronic and magnetic states, and are extrapolated from a smearing of 0.1 eV to none. PBEsol, RPBE and optB86b-vdW gave single points on the coarse mesh, with spin only where r²SCAN has moments and with those structures stretched to each one's own lattice, and take r²SCAN's correction for the mesh. Tantalum has 13 valence electrons.", "definitions": "A solution energy is that of putting one guest atom in the crystal, and is positive where that costs energy. The guest comes from rhombohedral Sb. A removed host atom goes to a reservoir at either of two limits. Each is where the host meets that pure element (body-centred cubic Ta; diamond-cubic Si) or, if that comes first, where the other element's vacancies cost nothing. Each method has its own limits, which are named as in r²SCAN. These are outer bounds, which ignore antisites, the host's other compounds and any that the guest would form. A relaxation volume is by how much the defect would swell the crystal at a fixed shape (which the bulk modulus also assumes), from the cell's pressure. The strain energy is roughly what that swelling would take off the solution energy, and hasn't been taken off. A route's highest saddle includes the making of any vacancy, and so is its activation energy in equilibrium, along its easiest direction. Routes and sites that aren't listed aren't compared, and may be lower.", "known_errors": "These solution energies haven't been checked against measurements. Interstitials' barriers in compounds haven't been checked against measurements. In compounds, activation energies were on average 51% off the measured ones, and 9 of 10 were too high. That misses our mark for the values. In tests, a final mesh 1.6 times as dense moved 9 solution energies by 0.03 eV on average (0.9% of their size, and 0.06 eV at most). Cells of twice the size moved 15 solution energies by 0.05 eV on average (1.4% of their size, and 0.19 eV at most). VASP in our DFT code's place moved 9 solution energies by 0.01 eV on average (0.3% of their size, and 0.03 eV at most).", "host": {"name": "TaSi₂", "structure": "CrSi₂ type", "space_group": "P6_222 (180)", "r²SCAN lattice constants, Å": [4.777, 4.777, 6.556], "r²SCAN bulk modulus, GPa": 196, "supercell": "162 sites, at least 13.11 Å from their images", "formation energy, eV per atom": {"r²SCAN": -0.46, "PBEsol": -0.58, "RPBE": -0.44, "optB86b-vdW": -0.45}, "r²SCAN mean Bader charges, e": {"Ta": 0.94, "Si": -0.47}, "r²SCAN chemical potentials, in eV from the pure elements'": {"Ta-rich": {"Ta": 0.0, "Si": -0.69}, "Si-rich": {"Ta": -1.38, "Si": 0.0}}}, "sites": {"on the Ta site": {"solution energy, eV": {"against pure Ta": {"r²SCAN": 6.49, "PBEsol": 5.73, "RPBE": 5.69, "optB86b-vdW": 5.71}, "Ta-rich": {"r²SCAN": 6.49, "PBEsol": 5.73, "RPBE": 5.69, "optB86b-vdW": 5.71}, "Si-rich": {"r²SCAN": 5.11, "PBEsol": 3.98, "RPBE": 4.36, "optB86b-vdW": 4.34}}, "agreement": "r²SCAN, PBEsol, RPBE and optB86b-vdW put its value against pure Ta from 5.69 to 6.49 eV, a spread of 12% of r²SCAN's value.", "in r²SCAN": {"guest's nearest atoms' distances, Å": {"Si": [2.69, 2.7, 2.7, 2.7, 2.86, 2.86, 2.87, 2.87, 2.96, 2.99], "Ta": [3.23, 3.23, 3.25, 3.26]}, "guest's Bader charge, e": 0.22, "guest's Bader volume, Å³": 18.1, "guest's moment, μB": 0.0, "relaxation volume, Å³": 11.8, "those distances in the perfect crystal, Å": {"Si": [2.6, 2.6, 2.6, 2.6, 2.72, 2.72, 2.72, 2.72, 2.83, 2.83], "Ta": [3.24, 3.24, 3.24, 3.24]}, "guest's distance from the site, Å": 0.02, "largest move of a host atom, Å": 0.15, "strain energy of the fixed cell, eV": 0.04, "atoms around the guest (x y z from it, Å)": "Si 1.25 -0.65 -2.29; Si -1.25 -0.66 2.30; Si -1.25 0.70 -2.29; Si 1.24 0.70 2.29; Si 2.50 -1.38 0.05; Si -2.50 -1.38 -0.04; Si 2.49 1.42 -0.04; Si -2.50 1.41 0.05; Si 0.00 -2.96 0.00; Si 0.00 2.99 0.00; Ta -1.18 -2.05 -2.20; Ta 1.18 -2.05 2.20; Ta 1.18 2.09 -2.20; Ta -1.18 2.09 2.20"}}, "on the Si site": {"solution energy, eV": {"against pure Si": {"r²SCAN": 1.95, "PBEsol": 1.9, "RPBE": 1.93, "optB86b-vdW": 1.84}, "Ta-rich": {"r²SCAN": 1.26, "PBEsol": 1.02, "RPBE": 1.26, "optB86b-vdW": 1.16}, "Si-rich": {"r²SCAN": 1.95, "PBEsol": 1.9, "RPBE": 1.93, "optB86b-vdW": 1.84}}, "agreement": "r²SCAN, PBEsol, RPBE and optB86b-vdW put its value against pure Si from 1.84 to 1.95 eV, a spread of 6% of r²SCAN's value.", "in r²SCAN": {"guest's nearest atoms' distances, Å": {"Ta": [2.68, 2.68, 2.78, 2.78, 2.86], "Si": [2.69, 2.69, 2.76, 2.89, 2.89, 3.18, 3.18, 3.33, 3.33]}, "guest's Bader charge, e": -0.44, "guest's Bader volume, Å³": 18.7, "guest's moment, μB": 0.0, "relaxation volume, Å³": 9.2, "those distances in the perfect crystal, Å": {"Si": [2.55, 2.55, 2.62, 2.83, 2.83, 3.15, 3.15], "Ta": [2.6, 2.6, 2.72, 2.72, 2.83]}, "guest's distance from the site, Å": 0.02, "largest move of a host atom, Å": 0.14, "strain energy of the fixed cell, eV": 0.02, "atoms around the guest (x y z from it, Å)": "Ta 0.03 1.45 -2.26; Ta 1.27 -0.69 2.26; Si -1.24 0.68 2.29; Si -0.03 -1.42 -2.29; Si -2.39 -1.38 0.00; Ta -2.40 1.41 0.00; Ta 0.02 -2.78 0.00; Ta 2.48 1.43 0.00; Si 2.56 -1.34 0.03; Si 0.12 2.89 -0.02; Si -2.30 -0.01 -2.19; Si -1.16 -1.99 2.19; Si 2.50 -0.01 -2.19; Si 1.25 2.17 2.19"}}, "added, as an interstitial": {"solution energy, eV": {"r²SCAN": 5.88, "PBEsol": 5.69, "RPBE": 5.72, "optB86b-vdW": 5.63}, "agreement": "r²SCAN, PBEsol, RPBE and optB86b-vdW put it from 5.63 to 5.88 eV, a spread of 4% of r²SCAN's value.", "in r²SCAN": {"form": "The guest is on a site of Si, 0.07 Å from its centre. Empty or shared site: Si (2.8 Å from the guest). An atom of Si (3.0 Å from the guest) lies off the sites, 2.24 Å from an atom of Si. An atom of Si (3.7 Å from the guest) lies off the sites, 2.23 Å from an atom of Si.", "guest's nearest atoms' distances, Å": {"Si": [2.69, 2.71, 2.79, 2.91, 3.01, 3.21, 3.21, 3.34, 3.39], "Ta": [2.69, 2.7, 2.81, 2.82, 2.87]}, "guest's moment, μB": 0.0, "relaxation volume, Å³": 26.9, "atoms around the guest (x y z from it, Å)": "Si 1.27 0.65 -2.28; Ta -0.01 1.38 2.31; Ta -1.27 -0.80 -2.25; Si 0.05 -1.45 2.29; Si 2.40 -1.43 0.02; Ta 2.47 1.35 0.02; Ta -0.01 -2.82 0.02; Ta -2.52 1.37 0.04; Si -2.55 -1.40 0.00; Si 0.54 2.94 0.39; Si 1.17 -2.04 -2.18; Si 2.32 -0.07 2.22; Si -2.50 -0.07 2.21; Si -1.57 1.69 -2.49", "strain energy of the fixed cell, eV": 0.19}}}, "compared": {"Ta-rich": {"lowest of these sites": {"r²SCAN": "Si site", "PBEsol": "Si site", "RPBE": "Si site", "optB86b-vdW": "Si site"}, "each route's highest saddle over the guest on its lowest site, eV": {"as an interstitial": {"r²SCAN": 7.15, "PBEsol": 7.1, "RPBE": 6.77, "optB86b-vdW": 6.85}, "by Si vacancies": {"r²SCAN": 1.83, "PBEsol": 2.0, "RPBE": 1.65, "optB86b-vdW": 1.76}}, "lowest of these routes": {"r²SCAN": "by Si vacancies", "PBEsol": "by Si vacancies", "RPBE": "by Si vacancies", "optB86b-vdW": "by Si vacancies"}}, "Si-rich": {"lowest of these sites": {"r²SCAN": "Si site", "PBEsol": "Si site", "RPBE": "Si site", "optB86b-vdW": "Si site"}, "each route's highest saddle over the guest on its lowest site, eV": {"as an interstitial": {"r²SCAN": 6.46, "PBEsol": 6.22, "RPBE": 6.11, "optB86b-vdW": 6.17}, "by Si vacancies": {"r²SCAN": 2.52, "PBEsol": 2.87, "RPBE": 2.32, "optB86b-vdW": 2.44}}, "lowest of these routes": {"r²SCAN": "by Si vacancies", "PBEsol": "by Si vacancies", "RPBE": "by Si vacancies", "optB86b-vdW": "by Si vacancies"}}}, "run_times": ["r²SCAN relaxation of the perfect supercell, in our DFT code (162 atoms): 145 s on 16 vCPUs (AMD EPYC).", "r²SCAN single points at the full cutoff, on the fine mesh with a search for lower electronic states, and on the coarse mesh, in our DFT code (162 atoms): 557 s on 32 vCPUs (AMD EPYC).", "single points in PBEsol, RPBE, optB86b-vdW, in our DFT code (162 atoms): 196 s on 8 vCPUs (AMD EPYC).", "relaxations of a reference crystal or molecule in each functional, in our DFT code, 8 runs (1 to 9 atoms): 5 to 56 s each on 8 vCPUs (AMD EPYC).", "a search for single sites' forms with the learned potential PET-OMat-S 1.0, which only proposes structures, 2 runs (162 atoms): 61 to 86 s each on 4 vCPUs (Intel Xeon).", "r²SCAN relaxations of one site, in our DFT code, 2 runs (162 atoms): 86 to 97 s each on 8 vCPUs (AMD EPYC).", "r²SCAN single points at the full cutoff, on the fine mesh with a search for lower electronic states, and on the coarse mesh, in our DFT code, 5 runs (162 to 163 atoms): 32 to 52 s each on one H100.", "single points in PBEsol, RPBE, optB86b-vdW, in our DFT code, 3 runs (162 to 163 atoms): 13 to 25 s each on one H100.", "a search for forms and paths with the learned potential PET-OMat-S 1.0, which only proposes structures, 2 runs (163 atoms): 1,723 to 2,354 s each on 8 vCPUs (AMD EPYC).", "a stretch of the search for the lowest path, which is many r²SCAN relaxations and elastic bands, in our DFT code (163 atoms): 638 s on one H100."]}